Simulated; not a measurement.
{"formula": "BiTaO4", "space_group": "P-1", "property": "pair of antisites", "of": {"defect": "Bi and Ta on each other's sites", "charge": 0}, "method": {"name": "r²SCAN supercell, relaxed in a fixed cell", "program": "dft", "known_error": "It wasn't checked against measurement; in our tests larger cells changed it by up to 0.52 eV, and may change it by more where the two atoms aren't neighbours or leave their sites."}, "notes": ["Two nearby atoms of unlike elements, from among Bi and Ta, were exchanged in a supercell of 96 atoms that repeats every 10.9 Å, and all atoms were relaxed in the fixed cell.", "Only the neutral defect was calculated, though in a crystal with a gap a charged one may cost less.", "An element's sites are numbered in the order in which the structure lists them.", "The values leave out spin–orbit coupling.", "The remaining notes are on the crystal's structure and ground state.", "A real form can lie above another if it is made at high pressure or temperature. DFT can also misrank two forms, as r²SCAN puts rutile above anatase, and hcp Co above bcc.", "With spin–orbit coupling a gap in r²SCAN is usually too narrow, so it needn't be nearer the real one than the gap without."], "caution": "The crystal's structure or ground state is in some doubt; see the notes after the results.", "values": {"energy_to_exchange_two_nearby_atoms_eV": 2.26}, "structure": {"cell": {"a": 5.59, "b": 7.694, "c": 7.805, "alpha": 102.68, "beta": 90.16, "gamma": 93.5}, "sites": [["Bi", "2i", 0.2136, 0.1664, 0.384], ["Bi", "2i", 0.2678, 0.1187, 0.8789], ["Ta", "2i", 0.2585, 0.675, 0.3097], ["Ta", "2i", 0.2752, 0.6568, 0.8083], ["O", "2i", 0.0449, 0.8479, 0.8551], ["O", "2i", 0.0629, 0.8928, 0.3271], ["O", "2i", 0.0575, 0.4556, 0.781], ["O", "2i", 0.2075, 0.6705, 0.5493], ["O", "2i", 0.3408, 0.6838, 0.0531], ["O", "2i", 0.4253, 0.4522, 0.2705], ["O", "2i", 0.4559, 0.1662, 0.6359], ["O", "2i", 0.4893, 0.1058, 0.1783]], "relaxed_in": "r²SCAN", "starting_structure": "a calculated one from the Materials Project"}, "ground_state": {"method": "r²SCAN", "program": "dft", "energy_above_hull_meV_per_atom": 9, "magnetic_order": "none"}, "notes_on_the_results": {"notes": ["The cheapest pair is Bi1–Ta2 (3.59 Å), whose exchange takes 2.26 eV.", "The mean distance to the atoms that were nearest to each site goes from 2.28 to 1.96 Å with Ta on Bi1's site (4 O) and from 1.96 to 2.31 Å with Bi on Ta2's site (5 O, which end at 2.16 to 2.58 Å). The distances that shorten by 0.4 Å or more, to under 3.6 Å, are 1 O–Ta from 2.73 to 1.97 Å, 1 Bi–O from 3.15 to 2.51 Å, 1 Bi–O from 3.15 to 2.74 Å, 1 O–Ta from 3.97 to 3.45 Å, 1 O–O from 3.51 to 2.89 Å, 1 O–O from 4.33 to 2.89 Å and 9 more, which may include new bonds. In all, 3 O move by 0.6 to 1.0 Å.", "The crystal's gap in r²SCAN is 3.39 eV, and the swap leaves no level deep in it, and no free electrons or holes. Its filled levels lie up to about 0.1 eV above the valence band.", "One Bi lies 6.8 Å away, about as far as the supercell reaches, yet its bond to one O, which is 6.1 Å from the defect, goes from 2.33 to 2.50 Å. So the distortion may be that of the defect and its copies together, and a lone one's may differ. A learned potential (PET-OMat) gave DFT its first guesses, and found no other low minimum by pushing the atoms around this pair, leaving aside any in which it goes back. Also relaxed: Bi1–Ta2 (3.57 Å), 0.19 eV higher; Bi1–Ta1 (3.65 Å) from a pushed guess, 0.22 eV higher; Bi1–Ta1 (3.76 Å), 0.29 eV higher; Bi1–Ta1 (3.65 Å) from its first guess, 0.30 eV higher; Bi1–Ta1 (3.72 Å), 0.44 eV higher; Bi2–Ta1 (3.50 Å), 0.46 eV higher; Bi1–Ta1 (4.07 Å), 0.71 eV higher; Bi2–Ta2 (3.61 Å), 0.71 eV higher; Bi2–Ta2 (3.48 Å), 0.92 eV higher. A further pair was relaxed only with that potential, which puts Bi2–Ta1 (3.86 Å) higher, though it can misrank them.", "The remaining notes are on the crystal's structure and ground state.", "The crystal lies 9 meV per atom above another structure of this formula, a measured one (COD 1532721) in space group Pnna.", "Without spin–orbit coupling, a wide gap in r²SCAN of an oxide of Bi is typically within about 10% of the measured edge of absorption."]}, "run_times": {"this_property": ["The learned potential PET-OMat, relaxations of a supercell with an antisite pair (96 atoms, 10 defect positions): 2.5 min on 16 vCPUs (AMD EPYC).", "r²SCAN relaxation in a fixed cell, 11 runs (96 atoms, 4 k-points): from 38 s (7 steps) to 56 s (10 steps) on 16 vCPUs, summing to 8.6 min.", "r²SCAN single point, 22 runs: from 9 s (24 atoms, 48 k-points) to 56 s (96 atoms, 12 k-points) on 16 vCPUs (AMD EPYC), summing to 14 min.", "r²SCAN single point (24 atoms, 16 k-points): 11 s on 4 vCPUs (AMD EPYC).", "Together these used 6.8 vCPU-hours.", "Its runs, timed or not, include those on the perfect crystal."]}}